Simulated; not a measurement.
{"film": "amorphous Ga₂O₃", "defect": "an oxygen vacancy", "method": "Plane-wave PAW DFT in VASP 6.6.1, with the potentials In_d, Ga_d_GW, Zn, O and H, at 450 eV, in a periodic amorphous cell of about 72 metal atoms, made self-consistent at the one k-point (¼, ¼, ¼). Each run begins with a rough one in PBEsol, which in a charged cell gives a BRMIX warning, as it starts from neutral atoms. Every run is a single point at a structure that r²SCAN relaxed in our DFT code, in a cell that a learned potential had quenched. A defect's structure is a minimum from a search about one site. It needn't be the lowest there, nor its charge the stable one. The cell has one defect for about 100 O, and a uniform background cancels any charge. Its O are matched to the perfect film's by the least movement, which also names any vacant site, and a distance from the defect is from the nearest of that site and its H. r²SCAN and LAK are meta-GGAs, and HSE06 is a screened hybrid. A shift is a core electron's binding energy, as XPS sees it, less its element's mean in the perfect cell. An initial-state shift has no hole, and is that of the depth of r²SCAN's 1s level, for the metals too. A shift with the hole comes from the cost in total energy of taking an electron from one atom's O 1s, In 3d, Ga 2p or Zn 2p shell and out of the cell, while the valence electrons relax, without spin, and the atoms and the other core electrons are held. That cost less the 1s level's depth is set against its mean over eight O, or two atoms of that metal, drawn at random from the perfect cell, and the difference is added to the initial-state shift. A defect's cell is aligned with the perfect one on the levels of the half of the atoms that lie furthest from the defect. The atoms described are any hydroxyl's O, the nearest metal to any H on metal and, where electrons are trapped, the nearby metal or pair of metals whose spheres gain most s electrons in r²SCAN. Beside an H, those must also match the metals that hold the electrons in our DFT code. If that leaves no O or no metal, the most changed one is added, which is that within 4 Å whose 1s level the defect moves most, up or down. In, Ga and Zn count as bonded to O within 2.65, 2.35 and 2.5 Å, and to H within 2.45, 2.2 and 2.25, and H to O within 1.3.", "film's_making": "The film is modelled by 8 cubic, periodic and stoichiometric cells of 180 atoms, with no surface and no hydrogen of their own. A learned potential cooled each from a melt, at 10 K/ps from 1,900 to 700 K, at no pressure. r²SCAN relaxed the cells to zero pressure, though a cube keeps a shear stress of about 1 GPa, and aged them: it put a vacancy (neutral, and +2) or a proton at each O, or a hydride beside each metal atom, relaxed, undid that and relaxed again, and kept any form that was over 0.04 eV lower with no O–O or metal–metal bond. A wider search can still find lower ones. A sputtered or ALD film isn't made so, and its structure may differ.", "known_errors": "An initial-state shift can have the wrong sign beside a defect: in our first 450 or so defects, r²SCAN's hole added 0.4 to 1.0 eV at a hydroxyl, and took 0.3 to 1.0 eV from a metal with trapped electrons, 0.2 ± 0.1 from a hydride's metal and 0.1 ± 0.2 from an O beside a vacancy. Beside a charged defect that was alone, with no free carriers, the shifts would be roughly 0.2 eV higher for each positive charge and lower for each negative one, which can be 100% of them, and that isn't added. The few drawn atoms leave the zero of the shifts with a hole unsure by about 0.04 eV, or 8% of a shift of 0.5 eV. In five defects' cells, a cutoff of 600 eV or four k-points moved r²SCAN's shifts by at most 0.01 eV, or 2% of their mean size. Between gases, such shifts were within about 5% of those of PySCF with all electrons, though each metal had only two or three gases. No larger cell was tried, and no second code has repeated a film.", "lab_check": "Against hydroxyls' measured O 1s shifts in eight crystalline hydroxides and oxyhydroxides, r²SCAN's were 14% (0.16 eV) off on average, mostly too small, which passes our bar of 25%. LAK's and HSE06's were 12% off. In amorphous InGaZnO₄, ZnGa₂O₄ and ZnAl₂O₄, seven separations of O 1s from a metal's line, less the same in that metal's own oxide, were 92% (0.23 eV) off in r²SCAN, which misses that bar, though the sources themselves scatter by 0.1 to 0.3 eV. The shifts of metal–metal bonds in GaSe and InSe had the right sign and were 33% too small, but are too few for a test. No shift at a vacancy or a hydride was checked.", "series": "XPS shifts: oxygen vacancies in amorphous Ga₂O₃", "cell": {"name": "cell 8, site 121", "atoms_with_no_defect": "Ga72 O108", "side_Å": 12.96, "film's_density_g/cm³": 5.26}, "charge": "+2", "metals_about_the_vacant_site_in_the_perfect_film": "Ga4", "atoms_within_4_Å_of_the_defect_or_described_below,_by_their_numbers_in_this_cell,_xyz_in_Å": "the vacant site: 0.00 0.00 0.00; O 97: -1.94 0.69 0.18; Ga 30: -1.21 0.84 -1.49; Ga 47: 1.52 1.52 0.17; Ga 34: 1.35 -1.79 0.49; O 78: -0.02 2.19 -0.73; O 89: 2.21 -0.18 0.71; O 153: 0.58 1.32 1.99; Ga 45: -1.20 1.21 1.79; O 80: -0.26 -2.46 1.05; O 176: 1.19 -2.04 -1.38; O 154: -1.57 -0.96 -2.14; O 133: 2.51 1.33 -1.51; O 107: -0.04 1.10 -3.09; Ga 33: -0.44 -2.43 -2.29; O 86: -2.40 0.02 2.49; Ga 8: -3.67 0.09 0.71; O 87: 0.92 -1.76 3.34; O 117: 2.17 3.07 1.06; Ga 40: 1.76 1.52 -3.19; O 123: -2.57 1.61 -2.56", "atoms": [{"line": "O 1s of atom 78", "is": "the most changed O within 4 Å", "neighbours_(and_how_many_O_each_metal_has)": "Ga at 1.85 Å (4 O), Ga at 1.91 Å (5 O), Ga at 1.96 Å (5 O)", "from_the_defect_Å": 2.31, "in_the_perfect_film": "Ga at 1.78 Å (4 O), Ga at 1.97 Å (6 O), Ga at 2.00 Å (6 O)", "moved_from_there_Å": 0.18, "initial-state_shift_in_r²SCAN_eV": 0.71, "of_which_the_change_from_the_perfect_film_eV": 1.0, "shift_with_the_hole_eV": {"r²SCAN": 0.66, "LAK": 0.68, "HSE06": 0.71}}, {"line": "Ga 2p of atom 47", "is": "the most changed metal within 4 Å", "neighbours": "O at 1.89, 1.91, 1.91, 1.96 and 2.05 Å; nearest metal Ga at 2.86 Å", "from_the_defect_Å": 2.16, "in_the_perfect_film": "O at 1.95, 1.97, 1.98, 1.99, 2.00 and 2.09 Å; nearest metal Ga at 2.87 Å", "moved_from_there_Å": 0.18, "initial-state_shift_in_r²SCAN_eV": 0.62, "of_which_the_change_from_the_perfect_film_eV": 0.81, "shift_with_the_hole_eV": {"r²SCAN": 0.56, "LAK": 0.6, "HSE06": 0.58}}], "other_atoms_within_4_Å": {"columns": "the atom (and its neighbours), its distance from the defect in Å, its initial-state shift in r²SCAN, and the change in that from the perfect film, in eV", "rows": ["O 97 (Ga3) 2.07 0.20 0.69", "Ga 30 (5 O, was 6 O) 2.10 0.34 0.65", "Ga 34 (4 O, was 5 O) 2.29 0.63 0.60", "O 89 (Ga3) 2.33 0.24 0.72", "O 153 (Ga3) 2.46 0.23 0.76", "Ga 45 (4 O, was 5 O) 2.47 0.10 0.46", "O 80 (Ga3) 2.69 0.23 0.51", "O 176 (Ga3) 2.74 1.05 0.42", "O 154 (Ga3) 2.82 0.37 0.33", "O 133 (Ga3) 3.22 0.67 0.30", "O 107 (Ga3) 3.28 0.34 0.35", "Ga 33 (4 O) 3.36 0.26 0.12", "O 86 (Ga3) 3.46 -0.12 0.18", "Ga 8 (5 O) 3.74 0.20 0.21", "O 87 (Ga3) 3.89 -0.05 0.13", "O 117 (Ga4) 3.90 0.40 0.29", "Ga 40 (4 O) 3.95 0.57 0.19", "O 123 (Ga3) 3.97 0.38 0.50"]}, "initial-state_shifts_in_r²SCAN_of_the_cell's_107_O": {"mean_change_from_the_perfect_film_of_the_13_within_4_Å_eV": 0.48, "greatest_eV": {"here": 1.05, "at_the_same_sites_in_the_perfect_film": 0.71}, "number_over_+0.8_eV": {"here": 3, "at_the_same_sites_in_the_perfect_film": 0}}, "rough_addition_to_the_shifts_beside_the_defect_if_it_were_alone,_with_no_background_or_free_carriers,_as_a_point_charge_in_the_film's_calculated_static_permittivity_eV": 0.46, "mean_seconds_for_one_hole_on_16_vCPUs,_with_the_last_two_starting_from_r²SCAN's_orbitals": {"the start in PBEsol": 310, "r²SCAN": 386, "LAK": 389, "HSE06": 2750}, "run_times": ["r²SCAN ground state, with core levels and field gradients, in VASP, 2 runs (179 to 180 atoms): 736 to 831 s each on 16 vCPUs (AMD EPYC).", "single points with a core hole in r²SCAN, then LAK, then HSE06, in VASP, 2 runs (179 atoms): 3,488 to 4,186 s each on 16 vCPUs (AMD EPYC).", "LAK ground state, with core levels and field gradients, in VASP (179 atoms): 642 s on 16 vCPUs (AMD EPYC).", "HSE06 ground state, with core levels and field gradients, in VASP (179 atoms): 2,088 s on 16 vCPUs (AMD EPYC)."]}